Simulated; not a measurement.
{"formula": "Y2Pd6B", "space_group": "Fm-3m", "property": "orbital make-up of the electronic states", "method": {"name": "r²SCAN, with Löwdin's projections of the states", "program": "our DFT code", "known_error": "In our tests on 61 crystals, our DFT code and VASP agreed within 0.05 eV on a centre and 1 point on a share nine times in ten, but another choice of orbitals often changes a share by 10 to 60% of itself, and typically moves a centre by 0.1 eV, or by 0.3 for an early metal's d and 0.7 for a metal's p."}, "notes": ["Our DFT code projects the states on free atoms' orbitals, made orthogonal by Löwdin's method, and our own script averages over energy, so counts and shares are approximate.", "A shell's centre is the mean energy of the middle 80% of its filled states, over all its element's atoms, and its marks are the means around their 10% and 90% points. Its count includes its share of the bonds, so a formally empty shell has one too.", "Energies are from the Fermi level, and states are counted down to −12 eV, or −17 for Y 4d and B 2p. A shell may have gaps between its marks, so its centre is a mean and needn't be a level. Weight in a distant band can pull a mark far out, and the centre too.", "Densities of states are of both spins, and are converged to about 5%, except beside narrow peaks and in dips. Those at the Fermi level are averaged over about 0.1 eV, so beside a steep edge they take in its tail.", "The rest of the states lies in shells that aren't named, such as most elements' outer s, or in no orbital, as between the atoms. Most metals' empty p shells aren't projected on, so their neighbours' counts and shares take in part of that weight.", "The d shell of Y is wide enough to take in part of the neighbours' states, so its weight in the filled states and at the Fermi level can be too high."], "values": {"filled_shells": {"Y 4d": {"electrons_per_atom": 1.9, "centre_eV": -3.68, "lower_mark_eV": -5.6, "upper_mark_eV": -1.4}, "Pd 4d": {"electrons_per_atom": 9.3, "centre_eV": -3.82, "lower_mark_eV": -5.5, "upper_mark_eV": -2.3}, "B 2p": {"electrons_per_atom": 2.5, "centre_eV": -4.74, "lower_mark_eV": -6.5, "upper_mark_eV": -0.6}}, "states_at_the_fermi_level_per_eV_per_atom": 1.07, "mean_states_per_eV_per_atom_in_ranges_from_the_fermi_level": {"−1.5 to 0 eV": 0.18, "−0.3 to 0 eV": 0.42, "0 to 0.3 eV": 0.46, "0 to 1.5 eV": 0.57}, "shares_at_the_fermi_level_percent": {"Pd 4d": 42, "B 2p": 20, "Y 4d": 12, "the rest": 25}, "states_at_the_fermi_level_per_eV_per_atom_of_its_element": {"Y 4d": 0.58, "Pd 4d": 0.68, "B 2p": 1.95}}, "structure": {"cell": {"a": 8.352}, "sites": [["Y", "8c", 0.25, 0.25, 0.25], ["Pd", "24e", 0.2561, 0, 0], ["B", "4a", 0, 0, 0]], "relaxed_in": "r²SCAN", "starting_structure": "a calculated one from the Open Quantum Materials Database"}, "ground_state": {"method": "r²SCAN", "program": "our DFT code", "energy_above_hull_meV_per_atom": 5, "magnetic_order": "none"}, "notes_on_the_results": {"notes": ["Within 1.5 eV of the Fermi level the density of states, per eV and atom and averaged over about 0.1 eV, is highest (1.07) at the Fermi level. It stays above half of that from −0.13 to +0.13 eV. Within 1.5 eV of the Fermi level it is lowest (0.056) at −0.35 eV.", "The remaining notes are on the crystal's structure and ground state.", "The crystal lies 5 meV per atom above another structure of this formula, one from Alexandria in space group R-3m, which starts out like this one and relaxes to a lower minimum."]}, "run_times": {"this_property": ["Our DFT code, r²SCAN single point with density of states (9 atoms, 8×8×8 k-mesh, 14×14×14 k-mesh for the density of states): 28 s on 4 vCPUs (AMD EPYC)."]}}